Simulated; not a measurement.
{"material": "amorphous Al₀.₆Nb₀.₄O₁.₉ on GaAs", "family": "amorphous insulators on silicon, germanium and other cubic channels", "design": {"channel": "GaAs", "host": "Al", "guest": "Nb", "share": 0.4, "nitrogen": 0}, "what": "one periodic stack of amorphous Al₀.₆Nb₀.₄O₁.₉ and GaAs(001), with two interfaces", "formula": "Al29Ga48Nb19As40O103", "method": "A stack is periodic, with two abrupt interfaces on GaAs(001), and has no native oxide, interlayer, hydrogen or fixed charge. Both of the channel's faces end in Ga. The insulator has just enough extra anions to take the electrons of the faces' cut bonds. The insulator was melted and quenched between the faces by the learned potential PET-MAD, with every mass set to 25 u, under restraints that keep the channel whole, its back bonds free of anions, the anions apart and the film unpolarised. Then r²SCAN relaxed it for up to about eight steps at one k-point, with the channel's inner planes held, and lined up the two sides by the potentials at their atoms. The insulator's edges are medians over 6 cells of the glass alone, which PET-MAD quenched and r²SCAN relaxed. They are from PBE0 with 1/ε∞ of exact exchange, in one snapshot of PET-MAD's zero-point and 300 K vibrations. The channel's edges are HSE06's at r²SCAN's lattice, with the valence edge raised as spin–orbit coupling raises r²SCAN's. The code is our DFT code, but for the channel's lattice and spin–orbit shift and the glass's ε∞, which are VASP's.", "check_against_measurements": {"summary": "This method failed its check, against internal photoemission from one group on 12 channels and photoemission from seven groups on silicon. Between channels, a change in the insulator's conduction edge over the channel's valence edge was 0.68 eV off (root mean square), where 0.5 was allowed and predicting no change gives 0.70. A change of insulator was 0.69 eV off for electrons, against 0.64, and 0.87 for holes, against 0.92. Without silica, both were about twice as far off as predicting no change. Against internal photoemission, the conduction edges of insulators other than silica lay 0.5 eV too low on silicon, on average, and 0.5 eV too high on germanium. Barriers for holes were 0.7 eV too high on average, and Al₂O₃'s and HfO₂'s on silicon 0.9 to 2.3 eV too high. Nine of the alloy channels weren't compared, SiGe among them. The channel's gap, which the barrier for electrons subtracts, is unchecked, as are the density, the permittivity and the bonds.", "properties": {}}, "caveats": ["The potential feels no long-range field, and it sets where the ions near the interface end up, and so the interface's dipole. Melting eight pairs again in r²SCAN moved their mean barriers by up to 0.7 eV, and the standard errors leave that out.", "A stack has a gap if r²SCAN gives it over 0.3 eV at its one k-point. The others are averaged in, and the mean is unsound if they are the majority.", "By our own rule, a cell is partly crystallised if its cations' strongest Bragg peak is over half a perfect crystal's. Glassy ones have 0.15 to 0.4 of it, and some lie between.", "The hybrid's gaps of these glasses can miss those of real films by about 2 eV either way. Silica's is 9.9 eV against a measured 8.9 (Afanas'ev and Stesmans, 2000)."], "against_photoemission": "This very pair wasn't compared. In the check's Al₂O₃ on GaAs, the insulator's conduction edge over the channel's valence edge is 0.12 eV below one group's measured value, and the barrier for holes is 1.19 eV above what follows from that group's gap of the insulator. This design may miss by another amount.", "this_stack": {"electron_barrier_ev": 1.438, "hole_barrier_ev": 3.616, "r2scan_gap_at_one_k_point_ev": 0.983}, "mean_of_all_stacks": {"electron_barrier_ev": 1.296, "hole_barrier_ev": 3.758, "percent_with_a_gap": 100.0}, "partly_crystallised": false, "strongest_bragg_peak_of_the_cations": 0.148, "mean_atom_of_the_channel_faces": {"bonds_to_insulator_anions": 2.062, "bonds_to_insulator_cations": 0.188, "bonds_along_the_face": 0.0, "share_with_under_four_bonds": 0.0}, "largest_force_left_ev_angstrom": 0.572, "quench_ps": 13.8, "structure_from_learned_potential": {"lattice_angstrom": [[11.336, 0.0, 0.0], [0.0, 11.336, 0.0], [0.0, 0.0, 33.686]], "sites_fractional": [["Ga", 0.9995, 0.0113, 0.4269], ["Ga", 0.2861, 0.2752, 0.4311], ["Ga", 0.043, 0.5056, 0.4218], ["Ga", 0.2795, 0.8087, 0.4269], ["Ga", 0.5105, 0.9989, 0.418], ["Ga", 0.7186, 0.1949, 0.43], ["Ga", 0.4683, 0.477, 0.4087], ["Ga", 0.7543, 0.7683, 0.4095], ["As", 0.1378, 0.3622, 0.38], ["As", 0.3754, 0.13, 0.3825], ["As", 0.1297, 0.892, 0.383], ["As", 0.3661, 0.6415, 0.3793], ["As", 0.6341, 0.366, 0.3836], ["As", 0.8671, 0.1213, 0.3804], ["As", 0.6211, 0.8793, 0.3704], ["As", 0.885, 0.6179, 0.3823], ["Ga", 0.9985, 0.2488, 0.339], ["Ga", 0.2537, 0.0088, 0.3378], ["Ga", 0.0026, 0.7501, 0.3392], ["Ga", 0.2478, 0.5, 0.3377], ["Ga", 0.5023, 0.2499, 0.3385], ["Ga", 0.7535, 0.0041, 0.3346], ["Ga", 0.4965, 0.7461, 0.3346], ["Ga", 0.7537, 0.4976, 0.339], ["As", 0.125, 0.125, 0.2945], ["As", 0.375, 0.375, 0.2945], ["As", 0.125, 0.625, 0.2945], ["As", 0.375, 0.875, 0.2945], ["As", 0.625, 0.125, 0.2945], ["As", 0.875, 0.375, 0.2945], ["As", 0.625, 0.625, 0.2945], ["As", 0.875, 0.875, 0.2945], ["Ga", 0.0, 0.0, 0.2524], ["Ga", 0.25, 0.25, 0.2524], ["Ga", 0.0, 0.5, 0.2524], ["Ga", 0.25, 0.75, 0.2524], ["Ga", 0.5, 0.0, 0.2524], ["Ga", 0.75, 0.25, 0.2524], ["Ga", 0.5, 0.5, 0.2524], ["Ga", 0.75, 0.75, 0.2524], ["As", 0.125, 0.375, 0.2103], ["As", 0.375, 0.125, 0.2103], ["As", 0.125, 0.875, 0.2103], ["As", 0.375, 0.625, 0.2103], ["As", 0.625, 0.375, 0.2103], ["As", 0.875, 0.125, 0.2103], ["As", 0.625, 0.875, 0.2103], ["As", 0.875, 0.625, 0.2103], ["Ga", 0.0, 0.25, 0.1683], ["Ga", 0.25, 0.0, 0.1683], ["Ga", 0.0, 0.75, 0.1683], ["Ga", 0.25, 0.5, 0.1683], ["Ga", 0.5, 0.25, 0.1683], ["Ga", 0.75, 0.0, 0.1683], ["Ga", 0.5, 0.75, 0.1683], ["Ga", 0.75, 0.5, 0.1683], ["As", 0.125, 0.125, 0.1262], ["As", 0.375, 0.375, 0.1262], ["As", 0.125, 0.625, 0.1262], ["As", 0.375, 0.875, 0.1262], ["As", 0.625, 0.125, 0.1262], ["As", 0.875, 0.375, 0.1262], ["As", 0.625, 0.625, 0.1262], ["As", 0.875, 0.875, 0.1262], ["Ga", 0.003, 0.9976, 0.0862], ["Ga", 0.2538, 0.2477, 0.0875], ["Ga", 0.9957, 0.5057, 0.0856], ["Ga", 0.2554, 0.752, 0.0823], ["Ga", 0.5082, 0.9945, 0.0818], ["Ga", 0.7459, 0.2496, 0.0843], ["Ga", 0.5027, 0.503, 0.0818], ["Ga", 0.7431, 0.7559, 0.0818], ["As", 0.1309, 0.3797, 0.0504], ["As", 0.3715, 0.1298, 0.043], ["As", 0.1304, 0.8827, 0.0411], ["As", 0.3875, 0.6369, 0.037], ["As", 0.6256, 0.3737, 0.0391], ["As", 0.8751, 0.1202, 0.0473], ["As", 0.6146, 0.8654, 0.0361], ["As", 0.8732, 0.6232, 0.0415], ["Ga", 0.004, 0.2536, 0.014], ["Ga", 0.225, 0.0372, 0.9999], ["Ga", 0.9822, 0.7719, 0.0055], ["Ga", 0.2561, 0.4939, 0.0086], ["Ga", 0.4639, 0.2808, 0.0017], ["Ga", 0.7699, 0.9793, 0.0054], ["Ga", 0.4989, 0.6865, 0.9722], ["Ga", 0.752, 0.4993, 0.9971], ["O", 0.3864, 0.2448, 0.8738], ["O", 0.0137, 0.9482, 0.4819], ["Al", 0.6022, 0.0191, 0.7057], ["Al", 0.2091, 0.9827, 0.5834], ["Al", 0.124, 0.2544, 0.5735], ["O", 0.1942, 0.9798, 0.634], ["O", 0.8009, 0.2426, 0.4755], ["Al", 0.1003, 0.795, 0.8494], ["O", 0.7223, 0.2129, 0.8907], ["Al", 0.8898, 0.9824, 0.699], ["Nb", 0.814, 0.1013, 0.9142], ["O", 0.9227, 0.3417, 0.682], ["O", 0.834, 0.1615, 0.6262], ["O", 0.0131, 0.2663, 0.5364], ["Al", 0.0704, 0.1449, 0.9326], ["O", 0.0363, 0.7552, 0.952], ["O", 0.9334, 0.1333, 0.7717], ["O", 0.6504, 0.8862, 0.8572], ["O", 0.0228, 0.3609, 0.7628], ["Al", 0.6389, 0.545, 0.9227], ["O", 0.6251, 0.5802, 0.627], ["Al", 0.9064, 0.3863, 0.9388], ["Al", 0.0949, 0.8398, 0.5095], ["O", 0.4226, 0.7866, 0.8634], ["O", 0.0054, 0.4665, 0.9124], ["O", 0.4537, 0.9879, 0.8075], ["Al", 0.8242, 0.8803, 0.8565], ["O", 0.2571, 0.4284, 0.8931], ["Nb", 0.4943, 0.0102, 0.5534], ["O", 0.3734, 0.9344, 0.5833], ["O", 0.7689, 0.3093, 0.7499], ["O", 0.6064, 0.1229, 0.6641], ["O", 0.0732, 0.245, 0.6205], ["O", 0.8792, 0.8776, 0.9815], ["O", 0.943, 0.7483, 0.5109], ["O", 0.1365, 0.8788, 0.5558], ["O", 0.3828, 0.3993, 0.444], ["O", 0.8109, 0.7719, 0.8197], ["O", 0.3421, 0.1175, 0.7377], ["O", 0.1083, 0.1517, 0.9835], ["O", 0.6282, 0.0966, 0.7483], ["Al", 0.6466, 0.8133, 0.9066], ["O", 0.1624, 0.9654, 0.7213], ["Al", 0.2664, 0.5227, 0.7264], ["O", 0.9434, 0.1284, 0.6958], ["O", 0.7938, 0.6594, 0.7454], ["O", 0.5528, 0.8112, 0.6208], ["Al", 0.0869, 0.4776, 0.79], ["O", 0.4301, 0.8675, 0.4442], ["O", 0.2289, 0.5347, 0.6121], ["Al", 0.9597, 0.2207, 0.6508], ["O", 0.2076, 0.1233, 0.5599], ["O", 0.0931, 0.8183, 0.7981], ["Nb", 0.8237, 0.6257, 0.7975], ["O", 0.9845, 0.4227, 0.4649], ["O", 0.7634, 0.5529, 0.5552], ["O", 0.6107, 0.4299, 0.8854], ["Nb", 0.2312, 0.2878, 0.855], ["Al", 0.4076, 0.7877, 0.6072], ["O", 0.4844, 0.468, 0.5615], ["O", 0.9772, 0.5792, 0.8043], ["O", 0.2915, 0.0105, 0.949], ["O", 0.6454, 0.7175, 0.4497], ["O", 0.3537, 0.3864, 0.9785], ["Al", 0.6359, 0.2381, 0.7629], ["O", 0.983, 0.0194, 0.9249], ["O", 0.1195, 0.4161, 0.838], ["O", 0.2108, 0.7818, 0.4797], ["Al", 0.8791, 0.8731, 0.4826], ["O", 0.8526, 0.8783, 0.4331], ["O", 0.2511, 0.2198, 0.4794], ["Al", 0.081, 0.8388, 0.7461], ["O", 0.5141, 0.3188, 0.7465], ["O", 0.6324, 0.0636, 0.5804], ["Nb", 0.962, 0.2715, 0.4834], ["Nb", 0.7887, 0.7288, 0.5403], ["O", 0.9364, 0.2307, 0.9238], ["Al", 0.2466, 0.6265, 0.4797], ["Al", 0.3221, 0.9681, 0.729], ["Nb", 0.702, 0.3528, 0.8495], ["O", 0.4687, 0.9318, 0.7076], ["O", 0.1407, 0.6582, 0.8815], ["O", 0.6132, 0.7407, 0.7006], ["Al", 0.2959, 0.2163, 0.5272], ["O", 0.5199, 0.8194, 0.9383], ["O", 0.7406, 0.4953, 0.8204], ["Nb", 0.948, 0.1589, 0.8243], ["O", 0.2565, 0.3407, 0.5583], ["Al", 0.1623, 0.6847, 0.9341], ["Nb", 0.6331, 0.4906, 0.5826], ["Nb", 0.5275, 0.7543, 0.4845], ["Nb", 0.377, 0.1399, 0.9174], ["O", 0.5169, 0.9099, 0.513], ["Al", 0.1191, 0.9178, 0.6715], ["O", 0.312, 0.749, 0.6465], ["O", 0.1666, 0.591, 0.4388], ["O", 0.379, 0.6748, 0.5726], ["O", 0.4066, 0.6465, 0.4802], ["O", 0.2015, 0.1912, 0.9085], ["Nb", 0.9172, 0.2769, 0.7321], ["O", 0.2101, 0.5422, 0.7726], ["O", 0.4688, 0.562, 0.933], ["O", 0.6159, 0.7026, 0.5304], ["O", 0.2134, 0.5609, 0.5246], ["O", 0.1624, 0.5453, 0.6893], ["O", 0.2905, 0.7661, 0.9454], ["O", 0.7858, 0.9041, 0.9112], ["O", 0.2975, 0.2893, 0.8044], ["Nb", 0.3619, 0.2705, 0.7519], ["O", 0.8602, 0.039, 0.8522], ["O", 0.9665, 0.8299, 0.876], ["O", 0.3962, 0.609, 0.72], ["Al", 0.3411, 0.4772, 0.9344], ["O", 0.8247, 0.787, 0.5885], ["O", 0.6576, 0.3344, 0.6034], ["Nb", 0.3121, 0.5235, 0.5658], ["O", 0.9247, 0.865, 0.7327], ["O", 0.9634, 0.9215, 0.6564], ["O", 0.7387, 0.9391, 0.7005], ["O", 0.6173, 0.2657, 0.8151], ["O", 0.6089, 0.0909, 0.4473], ["O", 0.2153, 0.5538, 0.9572], ["O", 0.6428, 0.6094, 0.9759], ["O", 0.758, 0.8729, 0.5139], ["O", 0.3298, 0.828, 0.752], ["Nb", 0.1716, 0.658, 0.6513], ["O", 0.7433, 0.0835, 0.962], ["Nb", 0.5158, 0.8582, 0.8234], ["Al", 0.9136, 0.7899, 0.632], ["O", 0.035, 0.7009, 0.6239], ["Al", 0.1158, 0.5036, 0.8814], ["O", 0.4348, 0.1482, 0.5358], ["O", 0.9195, 0.3691, 0.99], ["O", 0.7994, 0.7369, 0.6625], ["O", 0.2102, 0.8805, 0.8775], ["O", 0.5472, 0.7522, 0.7796], ["Al", 0.9404, 0.8669, 0.9289], ["Al", 0.7782, 0.7828, 0.7132], ["O", 0.4471, 0.0111, 0.8943], ["O", 0.118, 0.7718, 0.6952], ["O", 0.2876, 0.3694, 0.7187], ["O", 0.106, 0.1743, 0.8402], ["Al", 0.6451, 0.7236, 0.6485], ["O", 0.4791, 0.1979, 0.9542], ["O", 0.0281, 0.1628, 0.4496], ["Nb", 0.4638, 0.7522, 0.7305], ["Nb", 0.3467, 0.8694, 0.9069], ["Nb", 0.6781, 0.1743, 0.6189], ["O", 0.7652, 0.4546, 0.9428], ["O", 0.8719, 0.2942, 0.8383], ["O", 0.6882, 0.6714, 0.8987]]}, "structure_after_r2scan": {"lattice_angstrom": [[11.336, 0.0, 0.0], [0.0, 11.336, 0.0], [0.0, 0.0, 33.686]], "sites_fractional": [["Ga", 0.9872, 0.9874, 0.424], ["Ga", 0.273, 0.2723, 0.4304], ["Ga", 0.0366, 0.4942, 0.4211], ["Ga", 0.2874, 0.7856, 0.4228], ["Ga", 0.5125, 0.9941, 0.4166], ["Ga", 0.718, 0.1929, 0.4295], ["Ga", 0.4663, 0.4909, 0.4163], ["Ga", 0.7663, 0.7741, 0.4085], ["As", 0.1334, 0.3577, 0.3778], ["As", 0.3749, 0.1287, 0.3834], ["As", 0.1327, 0.8827, 0.3831], ["As", 0.3686, 0.636, 0.3752], ["As", 0.626, 0.3695, 0.3876], ["As", 0.8681, 0.1205, 0.3799], ["As", 0.6283, 0.8804, 0.3695], ["As", 0.8854, 0.6154, 0.3822], ["Ga", 0.9961, 0.2453, 0.3377], ["Ga", 0.2517, 0.0073, 0.3383], ["Ga", 0.005, 0.7489, 0.3393], ["Ga", 0.2456, 0.4959, 0.3367], ["Ga", 0.5006, 0.2512, 0.3396], ["Ga", 0.7559, 0.0073, 0.3334], ["Ga", 0.5007, 0.7489, 0.334], ["Ga", 0.7496, 0.4973, 0.3399], ["As", 0.125, 0.125, 0.2945], ["As", 0.375, 0.375, 0.2945], ["As", 0.125, 0.625, 0.2945], ["As", 0.375, 0.875, 0.2945], ["As", 0.625, 0.125, 0.2945], ["As", 0.875, 0.375, 0.2945], ["As", 0.625, 0.625, 0.2945], ["As", 0.875, 0.875, 0.2945], ["Ga", 0.0, 0.0, 0.2524], ["Ga", 0.25, 0.25, 0.2524], ["Ga", 0.0, 0.5, 0.2524], ["Ga", 0.25, 0.75, 0.2524], ["Ga", 0.5, 0.0, 0.2524], ["Ga", 0.75, 0.25, 0.2524], ["Ga", 0.5, 0.5, 0.2524], ["Ga", 0.75, 0.75, 0.2524], ["As", 0.125, 0.375, 0.2103], ["As", 0.375, 0.125, 0.2103], ["As", 0.125, 0.875, 0.2103], ["As", 0.375, 0.625, 0.2103], ["As", 0.625, 0.375, 0.2103], ["As", 0.875, 0.125, 0.2103], ["As", 0.625, 0.875, 0.2103], ["As", 0.875, 0.625, 0.2103], ["Ga", 0.0, 0.25, 0.1683], ["Ga", 0.25, 0.0, 0.1683], ["Ga", 0.0, 0.75, 0.1683], ["Ga", 0.25, 0.5, 0.1683], ["Ga", 0.5, 0.25, 0.1683], ["Ga", 0.75, 0.0, 0.1683], ["Ga", 0.5, 0.75, 0.1683], ["Ga", 0.75, 0.5, 0.1683], ["As", 0.125, 0.125, 0.1262], ["As", 0.375, 0.375, 0.1262], ["As", 0.125, 0.625, 0.1262], ["As", 0.375, 0.875, 0.1262], ["As", 0.625, 0.125, 0.1262], ["As", 0.875, 0.375, 0.1262], ["As", 0.625, 0.625, 0.1262], ["As", 0.875, 0.875, 0.1262], ["Ga", 0.0011, 0.9988, 0.086], ["Ga", 0.2531, 0.2477, 0.0871], ["Ga", 0.9945, 0.5057, 0.0853], ["Ga", 0.2532, 0.7522, 0.0821], ["Ga", 0.506, 0.9939, 0.0821], ["Ga", 0.7447, 0.2505, 0.0839], ["Ga", 0.502, 0.5018, 0.0816], ["Ga", 0.7412, 0.755, 0.0819], ["As", 0.1245, 0.3742, 0.0493], ["As", 0.3681, 0.1272, 0.0419], ["As", 0.1243, 0.8803, 0.0401], ["As", 0.3811, 0.6314, 0.0362], ["As", 0.6214, 0.3719, 0.0371], ["As", 0.8702, 0.1178, 0.0461], ["As", 0.6071, 0.8604, 0.0362], ["As", 0.8668, 0.6191, 0.0403], ["Ga", 0.9966, 0.2513, 0.0119], ["Ga", 0.2163, 0.0373, 0.0002], ["Ga", 0.9724, 0.7701, 0.0052], ["Ga", 0.2505, 0.4853, 0.0079], ["Ga", 0.4604, 0.2748, 0.9997], ["Ga", 0.7614, 0.9747, 0.0062], ["Ga", 0.4883, 0.6841, 0.9725], ["Ga", 0.7424, 0.5004, 0.9942], ["O", 0.3752, 0.2486, 0.8757], ["O", 0.044, 0.8829, 0.4822], ["Al", 0.5999, 0.9884, 0.713], ["Al", 0.2169, 0.9528, 0.5842], ["Al", 0.1202, 0.2247, 0.5752], ["O", 0.1887, 0.9473, 0.6341], ["O", 0.7989, 0.236, 0.4759], ["Al", 0.0872, 0.7843, 0.8514], ["O", 0.7059, 0.2049, 0.8911], ["Al", 0.8941, 0.9536, 0.7056], ["Nb", 0.7992, 0.0935, 0.9147], ["O", 0.909, 0.3087, 0.6803], ["O", 0.8352, 0.115, 0.6282], ["O", 0.0095, 0.2435, 0.5381], ["Al", 0.0571, 0.1359, 0.9309], ["O", 0.0208, 0.7474, 0.951], ["O", 0.9166, 0.1215, 0.7735], ["O", 0.6236, 0.888, 0.8554], ["O", 0.9949, 0.3547, 0.7626], ["Al", 0.6222, 0.5428, 0.9208], ["O", 0.6166, 0.5446, 0.6378], ["Al", 0.8939, 0.3806, 0.9358], ["Al", 0.1527, 0.8079, 0.506], ["O", 0.3979, 0.78, 0.8625], ["O", 0.9893, 0.4547, 0.9062], ["O", 0.3955, 0.9534, 0.7953], ["Al", 0.8079, 0.8755, 0.856], ["O", 0.2437, 0.4248, 0.8919], ["Nb", 0.4955, 0.9892, 0.5521], ["O", 0.3816, 0.9096, 0.5836], ["O", 0.7475, 0.2848, 0.746], ["O", 0.6077, 0.0827, 0.6693], ["O", 0.0704, 0.21, 0.6223], ["O", 0.8665, 0.8723, 0.9805], ["O", 0.9114, 0.6892, 0.5096], ["O", 0.1709, 0.8383, 0.5543], ["O", 0.3393, 0.4229, 0.4425], ["O", 0.7912, 0.7702, 0.8187], ["O", 0.3294, 0.0959, 0.7324], ["O", 0.0991, 0.1465, 0.9811], ["O", 0.6115, 0.0721, 0.7551], ["Al", 0.6263, 0.8084, 0.9039], ["O", 0.1618, 0.9362, 0.7261], ["Al", 0.2486, 0.5053, 0.7251], ["O", 0.9414, 0.1022, 0.6998], ["O", 0.783, 0.6318, 0.7495], ["O", 0.5562, 0.7752, 0.6211], ["Al", 0.0615, 0.4719, 0.7887], ["O", 0.4376, 0.8546, 0.4392], ["O", 0.2078, 0.5253, 0.6031], ["Al", 0.957, 0.1834, 0.6527], ["O", 0.2027, 0.0924, 0.5595], ["O", 0.0939, 0.7953, 0.8003], ["Nb", 0.8027, 0.6155, 0.8028], ["O", 0.9974, 0.3882, 0.4616], ["O", 0.7346, 0.5337, 0.5627], ["O", 0.5857, 0.4213, 0.8864], ["Nb", 0.219, 0.2807, 0.8555], ["Al", 0.4134, 0.757, 0.6046], ["O", 0.4815, 0.4302, 0.5706], ["O", 0.9549, 0.5661, 0.8106], ["O", 0.2834, 0.0061, 0.9484], ["O", 0.658, 0.7236, 0.4475], ["O", 0.347, 0.3782, 0.9763], ["Al", 0.6184, 0.2184, 0.7646], ["O", 0.9675, 0.0113, 0.9235], ["O", 0.1194, 0.4135, 0.8341], ["O", 0.2607, 0.74, 0.4771], ["Al", 0.9007, 0.8335, 0.4865], ["O", 0.8633, 0.8758, 0.4376], ["O", 0.2504, 0.2101, 0.4788], ["Al", 0.0906, 0.8015, 0.7478], ["O", 0.4962, 0.2943, 0.7455], ["O", 0.6297, 0.0395, 0.5816], ["Nb", 0.9606, 0.2462, 0.485], ["Nb", 0.7775, 0.7129, 0.5422], ["O", 0.9233, 0.2222, 0.9213], ["Al", 0.2761, 0.5676, 0.4672], ["Al", 0.3241, 0.942, 0.7423], ["Nb", 0.6775, 0.3421, 0.8514], ["O", 0.4676, 0.9008, 0.7169], ["O", 0.1285, 0.6514, 0.882], ["O", 0.6067, 0.7152, 0.7044], ["Al", 0.2889, 0.1916, 0.5273], ["O", 0.5011, 0.8157, 0.936], ["O", 0.7151, 0.486, 0.8223], ["Nb", 0.9275, 0.1565, 0.8257], ["O", 0.2508, 0.3113, 0.5601], ["Al", 0.1479, 0.676, 0.935], ["Nb", 0.628, 0.455, 0.5932], ["Nb", 0.5305, 0.7421, 0.4786], ["Nb", 0.3684, 0.1344, 0.9166], ["O", 0.5152, 0.8955, 0.5098], ["Al", 0.1225, 0.8937, 0.6752], ["O", 0.3117, 0.7194, 0.6418], ["O", 0.1534, 0.5886, 0.4368], ["O", 0.3881, 0.6456, 0.5691], ["O", 0.4409, 0.6057, 0.4649], ["O", 0.1898, 0.1812, 0.9063], ["Nb", 0.9002, 0.2571, 0.7321], ["O", 0.1654, 0.5504, 0.7643], ["O", 0.4545, 0.5618, 0.9322], ["O", 0.6129, 0.6957, 0.5253], ["O", 0.2487, 0.5209, 0.5156], ["O", 0.169, 0.5147, 0.6813], ["O", 0.2722, 0.7624, 0.9469], ["O", 0.7673, 0.8953, 0.9097], ["O", 0.2865, 0.2548, 0.8056], ["Nb", 0.3454, 0.2431, 0.7522], ["O", 0.8418, 0.033, 0.852], ["O", 0.9496, 0.8217, 0.8753], ["O", 0.3908, 0.5739, 0.7231], ["Al", 0.3299, 0.472, 0.9334], ["O", 0.8176, 0.7679, 0.5918], ["O", 0.6637, 0.2962, 0.6113], ["Nb", 0.3152, 0.4962, 0.5638], ["O", 0.9303, 0.8276, 0.7353], ["O", 0.9626, 0.8982, 0.6611], ["O", 0.7408, 0.9135, 0.7099], ["O", 0.5968, 0.2548, 0.8157], ["O", 0.6092, 0.0874, 0.4456], ["O", 0.2034, 0.5452, 0.9567], ["O", 0.6352, 0.6112, 0.972], ["O", 0.78, 0.8632, 0.5179], ["O", 0.311, 0.7831, 0.7485], ["Nb", 0.1675, 0.6379, 0.6471], ["O", 0.7301, 0.0771, 0.9622], ["Nb", 0.4861, 0.8513, 0.8236], ["Al", 0.9061, 0.7714, 0.6347], ["O", 0.0265, 0.6849, 0.6235], ["Al", 0.1044, 0.498, 0.8784], ["O", 0.4293, 0.1242, 0.5352], ["O", 0.9141, 0.3656, 0.9864], ["O", 0.7952, 0.7151, 0.6665], ["O", 0.1919, 0.8749, 0.8796], ["O", 0.5279, 0.7334, 0.786], ["Al", 0.9241, 0.8587, 0.9285], ["Al", 0.7782, 0.7565, 0.7177], ["O", 0.424, 0.0072, 0.888], ["O", 0.123, 0.7437, 0.6947], ["O", 0.2606, 0.3489, 0.7247], ["O", 0.0842, 0.1753, 0.841], ["Al", 0.6418, 0.6931, 0.6529], ["O", 0.4758, 0.1872, 0.9523], ["O", 0.0142, 0.1161, 0.4574], ["Nb", 0.4562, 0.7193, 0.7339], ["Nb", 0.328, 0.8665, 0.9091], ["Nb", 0.6791, 0.1354, 0.6239], ["O", 0.7536, 0.4523, 0.9394], ["O", 0.8482, 0.2917, 0.8367], ["O", 0.665, 0.6666, 0.8932]]}, "definitions": "The barrier for holes is the channel's valence edge less the insulator's, and that for electrons is the insulator's conduction edge less the channel's. By our own rule, the glass's valence edge passes over one filled level for every 20 anions, which in oxides usually puts it 0.2 to 0.7 eV under the highest, and with nitrogen can put it further. Its conduction edge passes over up to as many empty levels that are spread over fewer than ten atoms.", "run_times": ["r²SCAN and HSE06 on the channel's crystal in our DFT code (8 atoms): 46 s on 16 vCPUs (Intel Xeon).", "melt, quench and vibrations of the glass with PET-MAD, 6 runs (110 atoms): 2,192 to 2,591 s each on 4 vCPUs (AMD EPYC).", "r²SCAN relaxation of the glass in our DFT code, 6 runs (110 atoms): 240 to 604 s each on 16 vCPUs (AMD EPYC, Intel Xeon).", "levels of the glass in our DFT code, once with HSE06 and twice with dielectric-dependent PBE0, 6 runs (110 atoms): 267 to 481 s each on 16 vCPUs (AMD EPYC, Intel Xeon).", "melt and quench of the insulator on the channel with PET-MAD, 10 runs (239 atoms): 715 to 1,659 s each on 16 vCPUs (AMD EPYC, Intel Xeon).", "r²SCAN relaxation of the stack in our DFT code, 10 runs (239 atoms): 242 to 901 s each on 16 vCPUs (Intel Xeon)."]}